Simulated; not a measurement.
{"formula": "NbIr5", "space_group": "Cmmm", "property": "Bader charges", "method": {"name": "r²SCAN, with Bader's analysis of the density", "program": "our DFT code", "known_error": "In our tests on over 100 crystals, our DFT code's and VASP's mean charges of an element differed by 0.01 e in the median, and by about 0.3 e at most, in perchlorates, where our DFT code's match a calculation with all the electrons."}, "notes": ["Sites are numbered by element in the order of the structure's list, and are given only where an element's atoms differ by 0.05 e or more.", "A Bader charge is not an oxidation state: in a salt it's usually smaller, and in an alloy it also counts how the atoms share the space.", "Our own script averages the atoms' charges, and gives any maximum of the density on a bond between two like atoms of a non-metal or metalloid to those atoms.", "Electrons between the atoms, as in an electride, count as an atom's unless the density has a maximum there.", "The values leave out spin–orbit coupling."], "structure": {"cell": {"a": 3.884, "b": 11.642, "c": 3.89}, "sites": [["Nb", "2a", 0, 0, 0], ["Ir", "2c", 0.5, 0, 0.5], ["Ir", "4i", 0, 0.3377, 0], ["Ir", "4j", 0, 0.1686, 0.5]], "relaxed_in": "r²SCAN", "starting_structure": "a calculated one from the Alexandria database"}, "values": {"mean_charges_e": {"Nb": 1.67, "Ir": -0.33}, "charges_of_unlike_sites_e": {"Ir1": -0.45, "Ir2": -0.3, "Ir3": -0.32}, "mean_basin_volumes_Å3": {"Nb": 10.8, "Ir": 15.4}}, "ground_state": {"method": "r²SCAN", "program": "our DFT code", "energy_above_hull_meV_per_atom": 40, "magnetic_order": "none"}, "run_times": {"this_property": ["Our DFT code, r²SCAN single point with Bader charges (6 atoms, 972 k-points): 13 s on 4 vCPUs (AMD EPYC)."]}}